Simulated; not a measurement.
{"material": "amorphous Zn₀.₆Y₀.₄O₁.₂ on monolayer WS₂", "family": "amorphous insulators on monolayer channels", "design": {"channel": "WS2", "host": "Zn", "guest": "Y", "share": 0.4, "nitrogen": 0}, "what": "one periodic stack of amorphous Zn₀.₆Y₀.₄O₁.₂ and monolayer WS₂, with two interfaces", "formula": "W12Y24Zn36H8O76S24", "method": "A stack is periodic, with one perfect trigonal prismatic sheet of 12 formula units between the two faces of a film of the insulator. The film was melted and quenched alone by the learned potential PET-MAD, with every mass set to 25 u, and four hydrogens on each face, which extra anions balance (two H₂O in an oxide). Restraints kept it within 21 Å, the anions apart, and each hydrogen on an anion near its face. That potential, with D3's dispersion, laid the sheet on the film and set the stack's height. Then r²SCAN+rVV10 relaxed its atoms for up to about eight steps at Γ, and r²SCAN at one other k-point lined up the sheet and the film's middle by the potentials at their atoms. The insulator's edges are medians over 6 cells of the glass alone, which PET-MAD quenched and r²SCAN relaxed. They are from PBE0 with 1/ε∞ of exact exchange, in one snapshot of PET-MAD's zero-point and 300 K vibrations. The sheet is cut from the 2H crystal, as r²SCAN+rVV10 relaxes that. Its edges are the free sheet's in HSE06, each moved as spin–orbit coupling moves r²SCAN's. The code is our DFT code, but for the crystal, the spin–orbit shifts and the glass's ε∞, which are VASP's.", "check_against_measurements": {"summary": "This method failed its check, against 20 barriers for holes by photoemission on MoS₂ and WS₂ of one or more layers. A change of insulator was 1.31 eV off (root mean square), where 0.5 was allowed and predicting no change gives 1.28. The values were 1.0 eV off, and the worst, one each of TiO₂ and ZnO, 2.5 eV. Three changes of channel on silica were 0.95 eV off, against 0.57. Six conduction edges by internal photoemission were from 0.4 eV too low to 1.4 eV too high. These figures are from before hydrogen was tethered to the anions in the melt. The channel's gap, which the barrier for electrons subtracts, is unchecked, as are the density, the permittivity and the bonds.", "properties": {}}, "caveats": ["The barriers rest on the dipoles of the film's faces, which the potential and the assumed amount of hydrogen set, and the standard errors leave that out. The potential feels no long-range field, and nothing keeps a film unpolarised. So a stack's barriers are for the film's middle, between faces whose own can differ by 2 eV. An insulator that is grown on a sheet may meet it quite differently, and its screening of the sheet's gap isn't included.", "A stack has a gap if r²SCAN gives it over 0.3 eV at its one k-point. The others are averaged in, and the mean is unsound if they are the majority.", "By our own rule, a cell is partly crystallised if its cations' strongest Bragg peak is over half a perfect crystal's. Glassy ones have 0.15 to 0.4 of it, and some lie between.", "The hybrid's gaps of these glasses can miss those of real films by about 2 eV either way. Silica's is 9.9 eV against a measured 8.9 (Afanas'ev and Stesmans, 2000).", "The quick quench leaves defects in some films, such as molecules of water, or silicon with under four anions."], "this_stack": {"electron_barrier_ev": 1.448, "hole_barrier_ev": 0.658, "r2scan_gap_at_one_k_point_ev": 1.575}, "mean_of_all_stacks": {"electron_barrier_ev": 1.341, "hole_barrier_ev": 0.764, "percent_with_a_gap": 100.0}, "partly_crystallised": false, "strongest_bragg_peak_of_the_cations": 0.273, "closest_pair_across_without_hydrogen": {"atoms": "S–O", "angstrom": 2.97}, "hydrogens_on_no_anion": 0, "oxygens_with_two_or_more_hydrogens": 0, "quench_ps": 15.0, "structure_from_learned_potential": {"lattice_angstrom": [[10.97, 0.0, 0.0], [-5.485, 9.5, 0.0], [0.0, 0.0, 25.495]], "sites_fractional": [["W", 0.1804, 0.6602, 0.059], ["S", 0.846, 0.3272, 0.9962], ["S", 0.8447, 0.3255, 0.1194], ["W", 0.3461, 0.9935, 0.0576], ["S", 0.0131, 0.6587, 0.9994], ["S", 0.0113, 0.6597, 0.1201], ["W", 0.1772, 0.1609, 0.0566], ["S", 0.8458, 0.827, 0.9963], ["S", 0.8435, 0.8267, 0.1192], ["W", 0.3451, 0.4941, 0.0567], ["S", 0.0108, 0.1604, 0.9956], ["S", 0.0125, 0.1606, 0.1187], ["W", 0.5112, 0.8268, 0.0579], ["S", 0.1779, 0.4943, 0.9963], ["S", 0.1795, 0.4921, 0.1194], ["W", 0.5138, 0.3274, 0.0559], ["S", 0.175, 0.9906, 0.9978], ["S", 0.1773, 0.9945, 0.1176], ["W", 0.6783, 0.6606, 0.0572], ["S", 0.345, 0.3268, 0.9949], ["S", 0.3469, 0.3268, 0.1162], ["W", 0.8451, 0.9938, 0.0575], ["S", 0.5118, 0.6612, 0.996], ["S", 0.511, 0.6593, 0.1188], ["W", 0.6794, 0.1602, 0.0571], ["S", 0.344, 0.8261, 0.9964], ["S", 0.3465, 0.8291, 0.1198], ["W", 0.8443, 0.4918, 0.0583], ["S", 0.5123, 0.1592, 0.9954], ["S", 0.5139, 0.1625, 0.1177], ["W", 0.0092, 0.8251, 0.0586], ["S", 0.6814, 0.4957, 0.9952], ["S", 0.6777, 0.4943, 0.1186], ["W", 0.012, 0.3267, 0.0576], ["S", 0.678, 0.9926, 0.996], ["S", 0.6787, 0.994, 0.1188], ["Zn", 0.9585, 0.0254, 0.553], ["O", 0.8988, 0.3152, 0.6635], ["O", 0.872, 0.6809, 0.7844], ["O", 0.3566, 0.0645, 0.2173], ["O", 0.8941, 0.8334, 0.5756], ["O", 0.8478, 0.9059, 0.3544], ["O", 0.0147, 0.0057, 0.8413], ["Zn", 0.8025, 0.6242, 0.6185], ["O", 0.5456, 0.8279, 0.5639], ["O", 0.5307, 0.0639, 0.6057], ["Zn", 0.4214, 0.2086, 0.8478], ["O", 0.3593, 0.5615, 0.5135], ["O", 0.7295, 0.5846, 0.3535], ["Zn", 0.3732, 0.9107, 0.8494], ["O", 0.679, 0.2458, 0.5109], ["O", 0.294, 0.6079, 0.269], ["O", 0.8158, 0.9957, 0.6439], ["O", 0.2758, 0.6453, 0.3966], ["Zn", 0.1995, 0.1429, 0.4372], ["O", 0.3238, 0.4523, 0.6209], ["O", 0.5526, 0.8056, 0.6898], ["Zn", 0.7727, 0.6209, 0.2373], ["O", 0.1611, 0.9038, 0.5965], ["O", 0.8171, 0.7328, 0.6795], ["Zn", 0.2408, 0.5539, 0.8147], ["Zn", 0.2241, 0.605, 0.478], ["Y", 0.2861, 0.888, 0.4187], ["O", 0.9156, 0.4754, 0.3683], ["Zn", 0.9865, 0.4575, 0.6072], ["Y", 0.6939, 0.2592, 0.7915], ["Y", 0.1275, 0.6162, 0.3268], ["O", 0.392, 0.0453, 0.5051], ["Y", 0.7461, 0.0061, 0.7279], ["Zn", 0.0698, 0.7166, 0.7628], ["Zn", 0.4123, 0.8002, 0.2743], ["O", 0.2015, 0.759, 0.4886], ["Zn", 0.2856, 0.9973, 0.2897], ["Y", 0.3461, 0.0408, 0.7421], ["O", 0.3608, 0.3818, 0.3325], ["O", 0.5766, 0.9467, 0.2442], ["Zn", 0.1132, 0.9156, 0.8594], ["Y", 0.0092, 0.9329, 0.6599], ["O", 0.4033, 0.2981, 0.5516], ["O", 0.6027, 0.4408, 0.2503], ["O", 0.3082, 0.8549, 0.3229], ["Y", 0.4646, 0.5532, 0.2727], ["Zn", 0.4908, 0.5341, 0.47], ["O", 0.1775, 0.347, 0.719], ["O", 0.4795, 0.1876, 0.3002], ["Zn", 0.4948, 0.8885, 0.6354], ["O", 0.734, 0.1914, 0.3208], ["Zn", 0.01, 0.8796, 0.3463], ["O", 0.7942, 0.0098, 0.5105], ["O", 0.7243, 0.3964, 0.7269], ["O", 0.9334, 0.1159, 0.2486], ["Y", 0.096, 0.1902, 0.7916], ["Y", 0.3629, 0.579, 0.7004], ["Y", 0.9012, 0.0194, 0.4331], ["O", 0.679, 0.4196, 0.6079], ["O", 0.9717, 0.0207, 0.7326], ["O", 0.4931, 0.0875, 0.8177], ["Y", 0.4935, 0.2584, 0.4737], ["O", 0.2995, 0.3294, 0.2319], ["O", 0.1357, 0.3718, 0.8472], ["O", 0.5514, 0.7486, 0.3279], ["Zn", 0.4806, 0.7789, 0.3947], ["O", 0.0063, 0.3241, 0.5662], ["O", 0.0636, 0.7637, 0.3807], ["O", 0.3072, 0.0439, 0.8921], ["O", 0.8308, 0.1769, 0.4203], ["O", 0.7069, 0.8699, 0.7919], ["Zn", 0.1689, 0.7625, 0.6431], ["O", 0.9907, 0.7291, 0.8889], ["O", 0.9149, 0.5286, 0.4986], ["Y", 0.0343, 0.7634, 0.5324], ["O", 0.3014, 0.7003, 0.6373], ["O", 0.0892, 0.1745, 0.3845], ["O", 0.4105, 0.5642, 0.7867], ["Zn", 0.3959, 0.6406, 0.5827], ["O", 0.1175, 0.4026, 0.4662], ["Y", 0.1323, 0.2125, 0.2962], ["Y", 0.2187, 0.3328, 0.5387], ["O", 0.0856, 0.1207, 0.4952], ["Zn", 0.0129, 0.3826, 0.729], ["O", 0.596, 0.7253, 0.4394], ["Zn", 0.8844, 0.8694, 0.7905], ["O", 0.3823, 0.7402, 0.8605], ["Zn", 0.5021, 0.4394, 0.6164], ["Zn", 0.4289, 0.2657, 0.3612], ["O", 0.8242, 0.3937, 0.8589], ["Zn", 0.947, 0.1872, 0.627], ["O", 0.9009, 0.8076, 0.4668], ["Y", 0.7427, 0.9176, 0.278], ["Zn", 0.4533, 0.4069, 0.7707], ["O", 0.5208, 0.4965, 0.7017], ["O", 0.6562, 0.6746, 0.881], ["O", 0.59, 0.0934, 0.7213], ["O", 0.5183, 0.9566, 0.4258], ["O", 0.3544, 0.3488, 0.4463], ["O", 0.359, 0.1721, 0.6703], ["O", 0.9851, 0.6239, 0.6065], ["O", 0.3089, 0.2033, 0.7842], ["O", 0.6112, 0.3022, 0.397], ["O", 0.5754, 0.3893, 0.8261], ["Y", 0.7048, 0.7674, 0.5225], ["O", 0.1314, 0.5742, 0.7564], ["Y", 0.5725, 0.0096, 0.5194], ["Y", 0.7176, 0.3975, 0.3192], ["O", 0.6874, 0.7275, 0.2389], ["O", 0.6555, 0.5193, 0.4854], ["Zn", 0.9683, 0.3622, 0.8521], ["O", 0.1473, 0.8577, 0.7034], ["O", 0.3245, 0.0995, 0.4051], ["O", 0.9184, 0.5785, 0.2587], ["O", 0.1048, 0.1474, 0.6102], ["O", 0.2154, 0.8729, 0.8047], ["Zn", 0.5581, 0.7163, 0.8247], ["O", 0.6213, 0.6348, 0.5927], ["Y", 0.2329, 0.4175, 0.3949], ["Zn", 0.6835, 0.7852, 0.6445], ["O", 0.1223, 0.011, 0.2953], ["O", 0.0942, 0.3884, 0.327], ["Zn", 0.9151, 0.2938, 0.3588], ["Y", 0.6691, 0.255, 0.6606], ["Y", 0.7785, 0.5668, 0.8578], ["Zn", 0.7331, 0.4425, 0.536], ["O", 0.8828, 0.2251, 0.7771], ["Zn", 0.6419, 0.1371, 0.3933], ["Zn", 0.6836, 0.7192, 0.3734], ["Zn", 0.7251, 0.571, 0.7255], ["Y", 0.3502, 0.0959, 0.5869], ["Y", 0.8592, 0.6046, 0.4233], ["Zn", 0.5713, 0.0929, 0.2755], ["Zn", 0.4466, 0.2643, 0.2317], ["Zn", 0.2498, 0.2694, 0.6676], ["Y", 0.9021, 0.318, 0.4902], ["H", 0.2706, 0.3274, 0.196], ["H", 0.9163, 0.1709, 0.2234], ["H", 0.9485, 0.5557, 0.2264], ["H", 0.2889, 0.0238, 0.1893], ["H", 0.7092, 0.7599, 0.901], ["H", 0.3041, 0.0563, 0.9293], ["H", 0.379, 0.7168, 0.8972], ["H", 0.0286, 0.7106, 0.92]]}, "structure_after_r2scan": {"lattice_angstrom": [[10.97, 0.0, 0.0], [-5.485, 9.5, 0.0], [0.0, 0.0, 25.495]], "sites_fractional": [["W", 0.1875, 0.5872, 0.0591], ["S", 0.8544, 0.2531, 0.9968], ["S", 0.8539, 0.2529, 0.1202], ["W", 0.3552, 0.921, 0.0588], ["S", 0.0211, 0.5862, 0.9973], ["S", 0.0197, 0.5858, 0.1206], ["W", 0.187, 0.086, 0.0583], ["S", 0.8527, 0.753, 0.9977], ["S", 0.8537, 0.7531, 0.1211], ["W", 0.3541, 0.4223, 0.0587], ["S", 0.0203, 0.086, 0.9969], ["S", 0.022, 0.0871, 0.1205], ["W", 0.5216, 0.754, 0.0594], ["S", 0.1871, 0.421, 0.997], ["S", 0.1861, 0.42, 0.1202], ["W", 0.5225, 0.2533, 0.0579], ["S", 0.1858, 0.9172, 0.9977], ["S", 0.1861, 0.918, 0.1195], ["W", 0.6867, 0.5869, 0.0594], ["S", 0.3553, 0.2562, 0.9976], ["S", 0.3562, 0.2549, 0.1183], ["W", 0.8543, 0.9201, 0.0592], ["S", 0.521, 0.588, 0.9975], ["S", 0.52, 0.5869, 0.1213], ["W", 0.6875, 0.0865, 0.0585], ["S", 0.3549, 0.7535, 0.9976], ["S", 0.3545, 0.7546, 0.1208], ["W", 0.8542, 0.4196, 0.0585], ["S", 0.5212, 0.0861, 0.9964], ["S", 0.5221, 0.0876, 0.1202], ["W", 0.0189, 0.7518, 0.0588], ["S", 0.6887, 0.422, 0.9967], ["S", 0.6876, 0.4191, 0.1202], ["W", 0.0208, 0.2529, 0.0586], ["S", 0.6878, 0.9195, 0.9973], ["S", 0.6883, 0.9213, 0.1209], ["Zn", 0.9578, 0.0431, 0.552], ["O", 0.8907, 0.3289, 0.6637], ["O", 0.8725, 0.6972, 0.7835], ["O", 0.3419, 0.091, 0.213], ["O", 0.8922, 0.8505, 0.5748], ["O", 0.8455, 0.9248, 0.3544], ["O", 0.01, 0.016, 0.8412], ["Zn", 0.8005, 0.6417, 0.6175], ["O", 0.5421, 0.8455, 0.5631], ["O", 0.5289, 0.0819, 0.6057], ["Zn", 0.4153, 0.2273, 0.8487], ["O", 0.3573, 0.578, 0.5128], ["O", 0.7428, 0.6156, 0.3454], ["Zn", 0.379, 0.9193, 0.8439], ["O", 0.6778, 0.2653, 0.5094], ["O", 0.291, 0.6235, 0.2678], ["O", 0.8113, 0.011, 0.6446], ["O", 0.2733, 0.6658, 0.3961], ["Zn", 0.199, 0.1633, 0.4363], ["O", 0.3194, 0.469, 0.6206], ["O", 0.5487, 0.8225, 0.6904], ["Zn", 0.7784, 0.6536, 0.2603], ["O", 0.1592, 0.9222, 0.5965], ["O", 0.8146, 0.7496, 0.679], ["Zn", 0.2395, 0.5643, 0.8138], ["Zn", 0.2234, 0.6245, 0.4772], ["Y", 0.2839, 0.9051, 0.4174], ["O", 0.9117, 0.4889, 0.3703], ["Zn", 0.9808, 0.4732, 0.6084], ["Y", 0.6883, 0.2756, 0.7928], ["Y", 0.1219, 0.6336, 0.3259], ["O", 0.3907, 0.0643, 0.5053], ["Y", 0.7413, 0.0229, 0.7278], ["Zn", 0.0702, 0.732, 0.762], ["Zn", 0.4088, 0.8159, 0.274], ["O", 0.201, 0.7791, 0.4879], ["Zn", 0.2803, 0.0164, 0.2871], ["Y", 0.3431, 0.058, 0.7418], ["O", 0.3598, 0.4018, 0.3306], ["O", 0.5716, 0.9643, 0.2424], ["Zn", 0.1124, 0.9292, 0.8607], ["Y", 0.0058, 0.9498, 0.659], ["O", 0.4002, 0.3167, 0.5504], ["O", 0.6079, 0.4632, 0.2518], ["O", 0.3053, 0.8755, 0.3204], ["Y", 0.4641, 0.5744, 0.2715], ["Zn", 0.4883, 0.55, 0.4697], ["O", 0.1743, 0.3611, 0.719], ["O", 0.4755, 0.2042, 0.2993], ["Zn", 0.4923, 0.9046, 0.6345], ["O", 0.7321, 0.2034, 0.32], ["Zn", 0.0076, 0.8981, 0.3446], ["O", 0.7912, 0.0236, 0.5097], ["O", 0.7184, 0.4122, 0.7282], ["O", 0.9299, 0.1458, 0.2501], ["Y", 0.0941, 0.2029, 0.7914], ["Y", 0.3582, 0.5942, 0.6995], ["Y", 0.9002, 0.0367, 0.4327], ["O", 0.6772, 0.4369, 0.6073], ["O", 0.9693, 0.0371, 0.7321], ["O", 0.4877, 0.1042, 0.8214], ["Y", 0.4918, 0.2768, 0.4733], ["O", 0.3023, 0.3539, 0.2297], ["O", 0.1336, 0.3837, 0.8468], ["O", 0.5484, 0.7686, 0.3274], ["Zn", 0.4798, 0.7964, 0.3954], ["O", 0.0009, 0.3413, 0.566], ["O", 0.0615, 0.7813, 0.3792], ["O", 0.2925, 0.0799, 0.8957], ["O", 0.8275, 0.1933, 0.4207], ["O", 0.7065, 0.8866, 0.7918], ["Zn", 0.1681, 0.7812, 0.643], ["O", 0.9925, 0.7412, 0.8937], ["O", 0.914, 0.5502, 0.4974], ["Y", 0.0335, 0.7816, 0.5319], ["O", 0.2981, 0.7156, 0.6371], ["O", 0.0886, 0.1936, 0.3831], ["O", 0.409, 0.5772, 0.7852], ["Zn", 0.3927, 0.658, 0.5819], ["O", 0.1167, 0.4209, 0.4656], ["Y", 0.1327, 0.2346, 0.2951], ["Y", 0.214, 0.3513, 0.5393], ["O", 0.085, 0.1424, 0.4945], ["Zn", 0.0099, 0.3964, 0.7279], ["O", 0.5957, 0.7404, 0.438], ["Zn", 0.8842, 0.8851, 0.7883], ["O", 0.3809, 0.7497, 0.8592], ["Zn", 0.5004, 0.458, 0.615], ["Zn", 0.425, 0.2844, 0.361], ["O", 0.8267, 0.4137, 0.8582], ["Zn", 0.9408, 0.2022, 0.6261], ["O", 0.9004, 0.8259, 0.4658], ["Y", 0.7409, 0.9426, 0.2792], ["Zn", 0.4532, 0.4211, 0.7687], ["O", 0.5175, 0.5119, 0.7], ["O", 0.6638, 0.699, 0.8806], ["O", 0.5833, 0.1106, 0.7235], ["O", 0.516, 0.9748, 0.4255], ["O", 0.3564, 0.3679, 0.4424], ["O", 0.362, 0.1909, 0.67], ["O", 0.9835, 0.6419, 0.6067], ["O", 0.307, 0.2194, 0.7829], ["O", 0.6099, 0.3227, 0.3956], ["O", 0.5738, 0.4062, 0.8264], ["Y", 0.7024, 0.7854, 0.5218], ["O", 0.1305, 0.5886, 0.7559], ["Y", 0.5709, 0.0282, 0.5192], ["Y", 0.7164, 0.4079, 0.3192], ["O", 0.6908, 0.7529, 0.2408], ["O", 0.6536, 0.5357, 0.4838], ["Zn", 0.9648, 0.3739, 0.8474], ["O", 0.1464, 0.877, 0.7038], ["O", 0.3235, 0.1174, 0.4045], ["O", 0.925, 0.5989, 0.2652], ["O", 0.1013, 0.1638, 0.61], ["O", 0.2139, 0.8854, 0.8064], ["Zn", 0.5583, 0.727, 0.8222], ["O", 0.62, 0.6535, 0.5921], ["Y", 0.2321, 0.4377, 0.3939], ["Zn", 0.6791, 0.8007, 0.645], ["O", 0.1146, 0.0279, 0.2915], ["O", 0.0913, 0.4068, 0.3263], ["Zn", 0.9146, 0.3088, 0.3597], ["Y", 0.6599, 0.2718, 0.6615], ["Y", 0.7806, 0.5854, 0.8561], ["Zn", 0.7326, 0.4616, 0.5353], ["O", 0.8786, 0.2416, 0.7776], ["Zn", 0.641, 0.1556, 0.3941], ["Zn", 0.6813, 0.7365, 0.3719], ["Zn", 0.7226, 0.5882, 0.7246], ["Y", 0.348, 0.1139, 0.5863], ["Y", 0.857, 0.6237, 0.4224], ["Zn", 0.5622, 0.1029, 0.2781], ["Zn", 0.4492, 0.2895, 0.2322], ["Zn", 0.2492, 0.2865, 0.6671], ["Y", 0.9021, 0.3401, 0.4892], ["H", 0.266, 0.3532, 0.1951], ["H", 0.8992, 0.2124, 0.2424], ["H", 0.946, 0.5834, 0.2298], ["H", 0.257, 0.0672, 0.194], ["H", 0.7271, 0.7953, 0.8911], ["H", 0.2685, 0.1119, 0.9271], ["H", 0.3787, 0.7302, 0.8963], ["H", 0.0492, 0.7012, 0.9045]]}, "definitions": "The barrier for holes is the channel's valence edge less the insulator's, and that for electrons is the insulator's conduction edge less the channel's. By our own rule, the glass's valence edge passes over one filled level for every 20 anions, which in oxides usually puts it 0.2 to 0.7 eV under the highest, and with nitrogen can put it further. Its conduction edge passes over up to as many empty levels that are spread over fewer than ten atoms.", "run_times": ["r²SCAN and HSE06 on the channel in our DFT code, 2 runs (3 to 12 atoms): 22 to 28 s each on 16 vCPUs (AMD EPYC, Intel Xeon).", "melt, quench and vibrations of the glass with PET-MAD, 6 runs (121 atoms): 2,053 to 3,051 s each on 4 vCPUs (AMD EPYC).", "r²SCAN relaxation of the glass in our DFT code, 6 runs (121 atoms): 161 to 612 s each on 16 vCPUs (AMD EPYC).", "levels of the glass in our DFT code, once with HSE06 and twice with dielectric-dependent PBE0, 6 runs (121 atoms): 383 to 697 s each on 16 vCPUs (AMD EPYC, Intel Xeon).", "melt and quench of the film with PET-MAD, 16 runs (144 atoms): 1,755 to 3,097 s each on 4 vCPUs (AMD EPYC, Intel Xeon).", "relaxation of the sheet on the film with PET-MAD and D3, 16 runs (180 atoms): 437 to 647 s each on 4 vCPUs (AMD EPYC, Intel Xeon).", "r²SCAN+rVV10 relaxation of the stack in our DFT code, 16 runs (180 atoms): 72 to 144 s each on 16 vCPUs (AMD EPYC, Intel Xeon)."]}